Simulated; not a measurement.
{"reaction": "[Bi(H₂O)₈]³⁺ + C₂H₇NO ⇌ [Bi(C₂H₈NO)(OH)(H₂O)₅]³⁺ + 2 H₂O", "what": "Binding of C₂H₇NO, to give Bi(III) with 1 × ethanolamine, at a net charge of +3", "ligand": {"name": "ethanolamine", "as_a_neutral_molecule": "C₂H₇NO", "SMILES_without_its_movable_protons,_and_with_its_donors_numbered": "[NH2:1]CC[O-:2]"}, "about": "An equilibrium in water at 25 °C and infinite dilution, of the sort that decides what wet etches, cleans and polishes dissolve and keep in solution. A complex here has one central atom, and is given in its lowest form found, with whatever number of bound waters that has. Ions and ligands are crossed to fill series, so many of these species would really precipitate, polymerise or react further, or form too slowly to be seen, and none of that is considered.", "series": ["Binding of C₂H₇NO, to give M(III) with 1 × ethanolamine, at a net charge of +3", "Binding of L, with a charge of 0, to give Bi(III) with 1 × L, at a net charge of +3", "Binding of C₂H₇NO, to give Bi(III) with n × ethanolamine, at a net charge of +3"], "method": {"solvent": "There are two models of the water, both inside a continuum. The fuller one gives each solute 12 explicit outer waters, beyond any that are bound to its centre. The other has no outer waters. The continuum has no hydrogen bonds, and hydrates small or highly charged ions too weakly, so without outer waters a reaction that neutralises charge is often too favourable by many powers of ten.", "structures": "The learned potential OrbMol-v2, with a cheap continuum and corrections from DFT, searched the number of bound waters, the donors, the protons' places, the shape and the conformation. The lowest forms were then relaxed in B3LYP-D4 by PySCF, in C-PCM water with SMD's radii, with def2-SVP on H to F, def2-TZVP on heavier atoms (less the main groups' f functions), and diffuse functions on N, chalcogens and halogens. They were ranked by their free energy in ωB97M-V, the main method, less 8 kJ/mol for each bound water, which is our estimate of its gain from outer waters. The lowest was given outer waters, as were any close second and any likely form with one or two more bound waters, which may last only among outer ones. The lowest of those was then taken, by that method and the potential's vibrations, or by DFT's own where those were in doubt. It's used in every method. The model with no outer waters uses the form from which that cluster was begun, which needn't be its own lowest. Except under its clusters, a species is described below as it is with no outer waters.", "outer_waters": "The learned potential searched about 250 arrangements of the outer waters on that form, and B3LYP-D4 relaxed the whole of the likeliest cluster in which the solute keeps its protons and ligands. Its vibrations are from one-sided differences of DFT's forces, less the potential's estimate of their anharmonic error. A solute X has the chemical potential of X(H₂O)₁₂, less that of (H₂O)₁₂ at a twelfth of the liquid's concentration. One minimum so stands for the liquid's many arrangements. Bound waters may come off as it relaxes, which leaves more than 12 outer ones, and those further ones are subtracted at water's own chemical potential. The solute's conformation isn't searched again among the waters, so it may keep an inner hydrogen bond that they would really open. A free ligand, or an ion with only water's ligands, usually has the mean of two or three independent searches. Any CCSD(T) value with outer waters is ωB97M-V's, plus what CCSD(T) changes in the reaction without them, in which each proton is for this counted as H₃O⁺ less H₂O. There is none if a species has another form among the waters.", "free_energies": "All methods share the terms for nuclear motion: a rigid rotor with B3LYP-D4's unscaled harmonic vibrations, from differences of its forces, with Grimme's free-rotor entropy for modes under about 100 cm⁻¹. Small imaginary wavenumbers, which waters' nearly free turns often give, count as real. The terms include the spin's multiplicity and the symmetry number, which for a complex and its clusters is that of its donors on the nearest ideal polyhedron, halved if it's chiral and its ligand isn't. A linear complex has the whole molecule's, if that is larger. Other forms, conformers and orbital degeneracy aren't counted. Solutes are at 1 mol/L, and water is the pure liquid.", "energies": "Final energies are single points by PySCF, in the def2-TZVPD basis with density fitting, in SMD's continuum of water at 25 °C, with SMD18's radii for Br and I and at least 2 Å for each metal. Elements past Kr have def2's scalar-relativistic core potentials, and there is no other relativity, no spin–orbit coupling and no counterpoise correction. The second continuum is C-PCM, with 1.2 times the van der Waals radii (1.32 Å for H, and at least 2.4 Å for metals) and no surface tensions. The values in a vacuum are on the same structures. There most ions with two or more negative charges don't bind their last electrons, which only the basis holds in. CCSD(T) is a composite estimate of its basis limit in a vacuum, with ωB97M-V's solvation energy added: Hartree–Fock in quadruple zeta, MP2's correlation extrapolated from triple and quadruple zeta (both by PySCF), and Psi4's DLPNO-CCSD(T) less its local MP2 in triple zeta, with its normal cut-offs, but for a tight one on pairs and looser ones on triples. The bases are jun-cc-pV(n+d)Z for H, B to F and Al to Cl, cc-pwCVnZ for the d block, and aug-cc-pwCVnZ less its highest diffuse shell for the heavier p block, with core potentials from Cu on. The d block's outer cores and the heavier p block's d shells are correlated, and other cores are frozen. On 14 small reactions of ours, the local approximation was 0.014 eV (0.6% of their mean size) from canonical CCSD(T) on average, and at most 0.04 eV (3%), and bound every complex a little too weakly.", "water": "With outer waters, a water molecule's chemical potential is the step from (H₂O)₁₂ to (H₂O)₁₃, by the means of about 16 searches of each. Without them, it's that of one molecule in the continuum, at 55.34 mol/L.", "properties": "Charges, spins and Wiberg's bond orders are of ωB97M-V's orbitals in SMD, in intrinsic atomic orbitals that are built on the free atoms' Hartree–Fock orbitals. The frontier levels are that calculation's too, where the lowest empty one is often a diffuse state, and the dipole is about the centre of mass.", "tests": "Of 464 species that were searched again with twice the starts, 13 came out over 14 kJ/mol lower with outer waters, which is 2.5 powers of ten in a constant, and 13 as much higher. The largest fall was 25 kJ/mol. Of 925 searches of outer waters on ions that had several, 1 ended over 25 kJ/mol above their middle one, or the lower of two. Such a stray is left out, but wouldn't be noticed in a complex with a ligand, which nearly always has only one. In 189 reactions with no outer waters, ωB97M-V/def2-QZVPPD was 2.9 kJ/mol from the main method on average (4.2% of their free energies' mean size). In 189 reactions with no outer waters, ωB97M-V by Psi4 was 0.9 kJ/mol from the main method on average (1.3% of their free energies' mean size).", "runs": "The runs below include those on rival forms, whose warnings needn't apply to the forms that are used."}, "results": [{"model": "with 12 outer waters", "equation": "[Bi(H₂O)₈]³⁺ + C₂H₇NO ⇌ [Bi(C₂H₈NO)(OH)(H₂O)₅]³⁺ + 2 H₂O", "known_error": "Against 553 binding constants that were measured, or follow from measured constants, ωB97M-V's values with 12 outer waters were 2.5 powers of ten off on average (50% of their mean size), with a mean error of +1.8. The other methods' average misses were: PBE0-D3(BJ) 3.3, r²SCAN-D4 2.9, CCSD(T) 2.5 (on 131). Between like-charged cases that differ only in the ion or the ligand, the 2741 changes were off by 67% of their measured mean size, and 92% of the 1754 of a power of ten or more had the right sign. Within one oxidation state, the 2708 changes were off by 67% of their measured mean size, and 92% of the 1736 of a power of ten or more had the right sign. The check of ωB97M-V, whose marks were 2 powers of ten, 50% and 85%, was missed. For the 172 with a ligand that we class, like this one, as binding by two donors, the mean error was +2.3, with a standard deviation of 1.8. For the 3 with this ion, the mean error was +3.4. Too few have this case's charges or this ligand to give an error for those.", "scatter": "Independent searches of one solute's outer waters scatter by about 6 kJ/mol, which here is a standard deviation of about 1.4 in the value.", "log₁₀ K of binding": {"ωB97M-V": 5.1, "PBE0-D3(BJ)": 6.7, "r²SCAN-D4": 4.4, "CCSD(T)": 6.9}, "agreement": "The 4 methods agree in sign, and span 2.5, or 49% of ωB97M-V's value. They share the structures and the model of the water, whose errors aren't in that spread."}, {"model": "with no outer waters", "equation": "[Bi(H₂O)₈]³⁺ + C₂H₇NO ⇌ [Bi(C₂H₈NO)(OH)(H₂O)₅]³⁺ + 2 H₂O", "known_error": "Against 553 binding constants that were measured, or follow from measured constants, ωB97M-V's values with no outer waters were 9.3 powers of ten off on average (185% of their mean size), with a mean error of +9.3. The other methods' average misses were: PBE0-D3(BJ) 10.0, r²SCAN-D4 10.1, LC-ωPBE-D3(BJ) 10.4, CCSD(T) 9.1 (on 188). Between like-charged cases that differ only in the ion or the ligand, the 2741 changes were off by 121% of their measured mean size, and 93% of the 1754 of a power of ten or more had the right sign. Within one oxidation state, the 2708 changes were off by 120% of their measured mean size, and 93% of the 1736 of a power of ten or more had the right sign. The check of ωB97M-V, whose marks were 2 powers of ten, 50% and 85%, was missed. For the 172 with a ligand that we class, like this one, as binding by two donors, the mean error was +9.8, with a standard deviation of 4.6. For the 3 with this ion, the mean error was +9.9. Too few have this case's charges or this ligand to give an error for those.", "log₁₀ K of binding": {"ωB97M-V": 6.6, "PBE0-D3(BJ)": 7.8, "r²SCAN-D4": 6.7, "LC-ωPBE-D3(BJ)": 8.3, "CCSD(T)": 8.4}, "agreement": "The 5 methods agree in sign, and span 1.8, or 27% of ωB97M-V's value. They share the structures and the model of the water, whose errors aren't in that spread.", "in_another_continuum": {"ωB97M-V in C-PCM": 9.2}}], "free_energy's_parts_kJ_per_mol": {"ωB97M-V energy in a vacuum": -149.0, "ωB97M-V SMD solvation": 103.3, "B3LYP-D4 nuclear motion, with spin and symmetry": 7.9, "total with no outer waters": -37.8, "ωB97M-V change to the model with outer waters": 8.6, "total with 12 outer waters": -29.2}, "species": [{"species": "[Bi(H₂O)₈]³⁺", "spin": "singlet", "coordination_number": 8, "shape": "square antiprismatic", "bonds_to_the_centre": [{"donor": "H₂O", "B3LYP-D4_lengths_Å": [2.504, 2.509, 2.511, 2.514, 2.514, 2.516, 2.525, 2.53], "ωB97M-V_bond_orders": [0.24, 0.24, 0.23, 0.23, 0.23, 0.23, 0.23, 0.23]}], "ωB97M-V_charges_e": {"Bi": 1.86, "H₂O, on average": 0.14}, "most_positive_proton": {"on": "O", "ωB97M-V_charge_e": 0.435, "B3LYP-D4_bond_length_Å": 0.972}, "ωB97M-V_levels_eV": {"highest filled": -11.112, "lowest empty": 0.342}, "ωB97M-V_dipole_D": 4.78, "ωB97M-V_SMD_solvation_energy_kJ_per_mol": -1848.2, "CCSD_T1_diagnostic": 0.0111, "B3LYP-D4_zero_point_energy_kJ_per_mol": 506.8, "B3LYP-D4_symmetric_stretch_of_the_bonds_to_the_centre_cm⁻¹": 307, "symmetry_number": 8, "searched": {"relaxations by the learned potential": 264, "constitutions ranked by DFT": 14, "forms that DFT began to relax": 6}, "other_forms": [{"form": "[Bi(H₂O)₉]³⁺", "spin": "singlet", "shape": "tricapped trigonal prismatic", "donors": {"H₂O": 9}, "free_energy_above_it_with_no_outer_waters_kJ_per_mol": {"ωB97M-V": 1.1, "PBE0-D3(BJ)": 6.5, "r²SCAN-D4": 0.2, "LC-ωPBE-D3(BJ)": 7.2}}, {"form": "[Bi(H₂O)₇]³⁺", "spin": "singlet", "shape": "capped trigonal prismatic", "donors": {"H₂O": 7}, "free_energy_above_it_with_no_outer_waters_kJ_per_mol": {"ωB97M-V": 16.7, "PBE0-D3(BJ)": 12.4, "r²SCAN-D4": 18.5, "LC-ωPBE-D3(BJ)": 12.3}}], "forms_compared_with_outer_waters": {"about": "Each is from its own search, and as DFT left it. Their free energies are by ωB97M-V and the learned potential's vibrations, and are unsure by about 10 kJ/mol. ", "forms": [{"form": "[Bi(H₂O)₈]³⁺", "spin": "singlet", "shape": "square antiprismatic", "donors": {"H₂O": 8}, "free_energy_kJ_per_mol": 0}, {"form": "[Bi(H₂O)₈]³⁺", "spin": "singlet", "shape": "dodecahedral", "donors": {"H₂O": 8}, "free_energy_kJ_per_mol": 7}]}, "its_clusters_with_outer_waters": [{"hydrogen_bonds_given_to_the_outer_waters": 15, "hydrogen_bonds_taken_from_them": 6, "ωB97M-V_charge_on_them_e": 0.73, "B3LYP-D4_bonds_to_the_centre_Å": {"H₂O": [2.469, 2.471, 2.498, 2.564, 2.564, 2.583, 2.588, 2.599]}, "ωB97M-V_chemical_potential_less_that_with_no_outer_waters_kJ_per_mol": -25.7}, {"hydrogen_bonds_given_to_the_outer_waters": 16, "hydrogen_bonds_taken_from_them": 6, "ωB97M-V_charge_on_them_e": 0.73, "B3LYP-D4_bonds_to_the_centre_Å": {"H₂O": [2.464, 2.497, 2.508, 2.54, 2.566, 2.571, 2.582, 2.61]}, "ωB97M-V_chemical_potential_less_that_with_no_outer_waters_kJ_per_mol": -30.3}]}, {"species": "C₂H₇NO", "spin": "singlet", "the_ligands'_movable_protons_are_on": {"alcohol O": 1}, "most_positive_proton": {"on": "O", "ωB97M-V_charge_e": 0.397, "B3LYP-D4_bond_length_Å": 0.97}, "ωB97M-V_most_negative_donor's_charge_e": -0.72, "ωB97M-V_levels_eV": {"highest filled": -9.259, "lowest empty": 1.244}, "ωB97M-V_dipole_D": 1.69, "ωB97M-V_SMD_solvation_energy_kJ_per_mol": -39.8, "CCSD_T1_diagnostic": 0.0097, "B3LYP-D4_zero_point_energy_kJ_per_mol": 255.5, "symmetry_number": 1, "searched": {"relaxations by the learned potential": 132, "constitutions ranked by DFT": 2, "forms that DFT began to relax": 4}, "its_clusters_with_outer_waters": [{"hydrogen_bonds_given_to_the_outer_waters": 1, "hydrogen_bonds_taken_from_them": 3, "ωB97M-V_charge_on_them_e": -0.17, "ωB97M-V_chemical_potential_less_that_with_no_outer_waters_kJ_per_mol": 5.1}, {"hydrogen_bonds_given_to_the_outer_waters": 2, "hydrogen_bonds_taken_from_them": 3, "ωB97M-V_charge_on_them_e": -0.16, "ωB97M-V_chemical_potential_less_that_with_no_outer_waters_kJ_per_mol": 7.3}, {"hydrogen_bonds_given_to_the_outer_waters": 1, "hydrogen_bonds_taken_from_them": 2, "ωB97M-V_charge_on_them_e": -0.12, "ωB97M-V_chemical_potential_less_that_with_no_outer_waters_kJ_per_mol": 11.8}]}, {"species": "[Bi(C₂H₈NO)(OH)(H₂O)₅]³⁺", "spin": "singlet", "coordination_number": 7, "shape": "distorted pentagonal bipyramidal", "bonds_to_the_centre": [{"donor": "alcohol OH of C₂H₈NO", "B3LYP-D4_lengths_Å": [2.519], "ωB97M-V_bond_orders": [0.22]}, {"donor": "OH", "B3LYP-D4_lengths_Å": [2.145], "ωB97M-V_bond_orders": [0.66]}, {"donor": "H₂O", "B3LYP-D4_lengths_Å": [2.473, 2.503, 2.512, 2.578, 2.823], "ωB97M-V_bond_orders": [0.26, 0.24, 0.24, 0.2, 0.1]}], "ωB97M-V_charges_e": {"Bi": 1.81, "C₂H₈NO": 1.02, "H₂O, on average": 0.13, "OH": -0.48}, "the_ligands'_movable_protons_are_on": {"amine N": 1, "alcohol O, bound to the centre": 1}, "most_positive_proton": {"on": "O", "ωB97M-V_charge_e": 0.434, "B3LYP-D4_bond_length_Å": 0.972}, "ωB97M-V_levels_eV": {"highest filled": -11.036, "lowest empty": 0.438}, "ωB97M-V_dipole_D": 8.88, "ωB97M-V_SMD_solvation_energy_kJ_per_mol": -1723.1, "CCSD_T1_diagnostic": 0.0114, "B3LYP-D4_zero_point_energy_kJ_per_mol": 652.0, "symmetry_number": 1, "searched": {"relaxations by the learned potential": 352, "constitutions ranked by DFT": 48, "forms that DFT began to relax": 14}, "other_forms": [{"form": "[Bi(C₂H₇NO)(H₂O)₆]³⁺", "spin": "singlet", "shape": "dodecahedral", "donors": {"amine N of C₂H₇NO": 1, "alcohol OH of C₂H₇NO": 1, "H₂O": 6}, "the_ligands'_movable_protons_are_on": {"alcohol O, bound to the centre": 1}, "free_energy_above_it_with_no_outer_waters_kJ_per_mol": {"ωB97M-V": -3.5, "PBE0-D3(BJ)": -1.3, "r²SCAN-D4": -2.3, "LC-ωPBE-D3(BJ)": -1.9}}, {"form": "[Bi(C₂H₈NO)(OH)(H₂O)₄]³⁺", "spin": "singlet", "shape": "pentagonal pyramidal", "donors": {"alcohol OH of C₂H₈NO": 1, "H₂O": 4, "OH": 1}, "the_ligands'_movable_protons_are_on": {"amine N": 1, "alcohol O, bound to the centre": 1}, "free_energy_above_it_with_no_outer_waters_kJ_per_mol": {"ωB97M-V": -6.9, "PBE0-D3(BJ)": -4.0, "r²SCAN-D4": -3.4, "LC-ωPBE-D3(BJ)": -8.6}}], "B3LYP-D4_harmonic_wavenumbers_cm⁻¹": "37 46 65 70 76 88 92 106 113 123 129 134 148 159 163 168 184 188 203 214 224 240 249 257 270 278 288 305 307 367 392 401 432 470 472 483 495 532 540 544 601 652 843 864 880 963 1014 1086 1119 1149 1263 1340 1364 1389 1424 1447 1466 1535 1554 1565 1567 1574 1600 1613 1626 2803 3079 3093 3146 3159 3448 3509 3662 3715 3736 3741 3741 3761 3774 3788 3815 3820 3820 3842", "B3LYP-D4_atoms_Å": "Bi 0.000 0.000 0.000; N -3.523 -1.786 0.762; C -3.606 -1.132 2.098; C -2.248 -0.978 2.754; O -1.405 -0.029 2.091; H -2.904 -1.250 0.083; H -4.455 -1.867 0.337; H -4.087 -0.153 1.958; H -4.249 -1.750 2.738; H -1.703 -1.931 2.764; H -2.400 -0.656 3.795; O 2.790 -0.424 -0.081; O 0.894 -1.311 -1.897; O -1.190 2.226 0.525; O 0.173 -2.332 0.895; O -1.884 -0.428 -0.933; O 0.626 1.594 -1.837; H -3.144 -2.738 0.838; H -1.787 0.866 2.131; H 3.150 -0.881 0.696; H 3.318 0.385 -0.164; H 1.840 -1.391 -1.666; H 0.548 -2.218 -1.937; H -0.586 2.986 0.579; H -1.835 2.458 -0.164; H -0.660 -2.830 0.853; H 0.812 -2.858 0.386; H -1.773 -0.863 -1.795; H -0.016 2.320 -1.922; H 0.659 1.170 -2.712", "forms_compared_with_outer_waters": {"about": "Each is from its own search, and as DFT left it. Their free energies are by ωB97M-V and the learned potential's vibrations, and are unsure by about 10 kJ/mol. ", "forms": [{"form": "[Bi(C₂H₈NO)(OH)(H₂O)₅]³⁺", "spin": "singlet", "shape": "pentagonal bipyramidal", "donors": {"alcohol OH of C₂H₈NO": 1, "H₂O": 5, "OH": 1}, "the_ligands'_movable_protons_are_on": {"amine N": 1, "alcohol O, bound to the centre": 1}, "free_energy_kJ_per_mol": 0}, {"form": "[Bi(C₂H₇NO)(H₂O)₆]³⁺", "spin": "singlet", "shape": "dodecahedral", "donors": {"amine N of C₂H₇NO": 1, "alcohol OH of C₂H₇NO": 1, "H₂O": 6}, "the_ligands'_movable_protons_are_on": {"alcohol O, bound to the centre": 1}, "free_energy_kJ_per_mol": 6}]}, "its_clusters_with_outer_waters": [{"hydrogen_bonds_given_to_the_outer_waters": 12, "hydrogen_bonds_taken_from_them": 4, "ωB97M-V_charge_on_them_e": 0.59, "B3LYP-D4_bonds_to_the_centre_Å": {"alcohol OH of C₂H₈NO": [2.499], "OH": [2.166], "H₂O": [2.486, 2.53, 2.538, 2.574, 2.887]}, "ωB97M-V_chemical_potential_less_that_with_no_outer_waters_kJ_per_mol": -29.4}], "the_first_cluster's_B3LYP-D4_atoms_Å": "Bi 0.000 0.000 0.000; N -3.477 -1.604 0.882; C -3.398 -1.133 2.290; C -1.980 -1.108 2.832; O -1.157 -0.115 2.212; H -2.926 -0.988 0.225; H -4.467 -1.608 0.556; H -3.847 -0.131 2.327; H -4.007 -1.809 2.907; H -1.491 -2.079 2.690; H -2.030 -0.900 3.912; O 2.779 0.415 0.664; O 1.055 -1.344 -1.925; O -0.151 2.387 0.825; O -0.521 -2.392 0.430; O -2.015 0.010 -0.795; O 0.460 1.600 -1.915; H -3.105 -2.555 0.788; H -1.438 0.782 2.535; H 3.007 0.694 1.564; H 2.964 1.192 0.075; H 1.920 -1.657 -1.542; H 0.493 -2.146 -2.051; H -0.744 2.497 1.607; H -0.532 2.970 0.125; H -0.758 -2.803 -0.434; H 0.313 -2.851 0.725; H -2.057 -0.341 -1.716; H -0.180 2.354 -1.894; H 0.377 1.171 -2.802; O -4.326 2.669 1.799; H -4.945 1.976 2.077; H -4.111 2.461 0.854; O -0.962 -3.188 -2.150; H -1.500 -2.557 -2.687; H -0.984 -4.043 -2.606; O 1.809 -3.494 1.199; H 1.901 -4.442 1.017; H 2.426 -3.043 0.568; O -2.101 -1.047 -3.375; H -2.865 -0.973 -3.965; H -1.340 -0.633 -3.845; O 2.965 2.430 -1.125; H 2.100 2.186 -1.532; H 3.625 2.300 -1.823; O 3.252 -1.973 -0.535; H 4.167 -2.146 -0.860; H 3.266 -1.109 -0.058; O 0.308 0.030 -4.121; H 0.812 0.107 -4.945; H 0.806 -0.584 -3.532; O -3.530 2.175 -0.762; H -2.986 1.332 -0.780; H -4.225 2.060 -1.427; O -1.293 3.577 -1.359; H -2.210 3.222 -1.238; H -1.373 4.500 -1.644; O 5.808 -2.460 -1.445; H 5.847 -2.679 -2.389; H 6.232 -3.213 -1.003; O -6.212 -1.478 0.087; H -6.451 -0.581 -0.197; H -6.454 -2.041 -0.665; O -1.905 2.342 2.894; H -1.828 2.732 3.777; H -2.837 2.498 2.576"}], "run_times": ["a search by a learned potential (OrbMol-v2, with a cheap continuum), with single points by B3LYP-D4 in C-PCM water in PySCF, 4 runs (3 to 36 atoms): 18 to 1,062 s each on 8 vCPUs (AMD EPYC).", "relaxation of the likeliest forms by B3LYP-D4 in C-PCM water, in PySCF, 2 runs (28 to 30 atoms): 223 to 1,050 s each on 8 vCPUs (AMD EPYC, Intel Xeon).", "a search by a learned potential (OrbMol-v2, with a cheap continuum), with single points and forces by B3LYP-D4 in C-PCM water in PySCF, 2 runs (28 to 36 atoms): 463 to 1,626 s each on 8 vCPUs (AMD EPYC).", "relaxation of the likeliest forms by B3LYP-D4 in C-PCM water, in PySCF, 2 runs (3 to 11 atoms): 17 to 141 s each on 4 vCPUs (AMD EPYC, Intel Xeon).", "vibrations by B3LYP-D4 in C-PCM water, in PySCF, 2 runs (3 to 11 atoms): 5 to 93 s each on 4 vCPUs (AMD EPYC).", "def2-TZVPD single points in PySCF, in four functionals in SMD water, and in ωB97M-V also in C-PCM and a vacuum, 13 runs (3 to 30 atoms): 11 to 1,252 s each on 4 vCPUs (AMD EPYC, Intel Xeon).", "vibrations by B3LYP-D4 in C-PCM water, in PySCF, 7 runs (22 to 30 atoms): 353 to 1,182 s each on 16 vCPUs (AMD EPYC, Intel Xeon).", "a search of outer waters by a learned potential (OrbMol-v2, with a cheap continuum), 9 runs (47 to 66 atoms): 714 to 1,553 s each on 32 vCPUs (AMD EPYC, Intel Xeon).", "relaxation with outer waters by B3LYP-D4 in C-PCM water, in PySCF, 7 runs (47 to 64 atoms): 538 to 1,197 s each on 16 vCPUs (AMD EPYC, Intel Xeon).", "def2-TZVPD single points in PySCF, in three functionals in SMD water, 6 runs (61 to 66 atoms): 803 to 1,303 s each on 32 vCPUs (AMD EPYC, Intel Xeon).", "vibrations with outer waters by B3LYP-D4 in C-PCM water, in PySCF, 13 runs (47 to 66 atoms): 1,372 to 3,253 s each on 32 vCPUs (AMD EPYC, Intel Xeon).", "def2-TZVPD single points in PySCF, in three functionals in SMD water, 3 runs (47 atoms): 525 to 558 s each on 16 vCPUs (AMD EPYC, Intel Xeon).", "relaxation of the likeliest forms by B3LYP-D4 in C-PCM water, in PySCF, 2 runs (36 atoms): 749 to 1,915 s each on 16 vCPUs (Intel Xeon).", "def2-TZVPD single points in PySCF, in four functionals in SMD water, and in ωB97M-V also in C-PCM and a vacuum, 4 runs (33 atoms): 907 to 1,006 s each on 8 vCPUs (Intel Xeon).", "relaxation with outer waters by B3LYP-D4 in C-PCM water, in PySCF, 2 runs (66 atoms): 678 to 1,019 s each on 32 vCPUs (AMD EPYC)."]}